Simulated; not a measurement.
{"formula": "KCePdSe3", "space_group": "P2_1/m", "property": "relaxed structure and formation energy", "method": {"name": "r²SCAN+rVV10", "program": "dft", "known_error": "On compounds with a large volume per atom in our tests, it missed measured formation enthalpies by 0.06 eV per atom and volumes by 1.7% on average. Its competing phases and elements may have used any of our builds. Put on one zero, their energies agreed within 0.13 meV per atom in nine of ten, but about one magnetic run in fifty ended in another state."}, "notes": ["A learned potential took the relaxation's first steps, and DFT finished it. No distortion of lower symmetry was looked for, except any that an order of spins or orbitals brings, so the crystal may be unstable against one.", "The hull is built from a list of measured and predicted phases of these elements, in the same method. Most of those were relaxed by a learned potential and then loosely by DFT, which in a few left the potential's cell as it was.", "In our tests the cohesive energies of 22 transition metals missed by 0.4 eV per atom on average, and a compound carries its elements' errors in proportion.", "The states at the Fermi level are averaged over about 0.1 eV.", "A label such as Se1 counts that element's sites, in the structure's order.", "Our list of phases has no other structure of this formula, so none was compared.", "r²SCAN leaves the 4f electron of trivalent Ce at the Fermi level, which can make an insulator a metal. A partly filled 4f shell has several states in r²SCAN, and a calculation can end in one that is up to 0.1 eV per atom above the lowest."], "structure": {"cell": {"a": 8.736, "b": 4.23, "c": 9.443, "beta": 106.29}, "sites": [["K", "2e", 0.2025, 0.25, 0.2417], ["Ce", "2e", 0.6888, 0.25, 0.1584], ["Pd", "2e", 0.0904, 0.25, 0.5773], ["Se", "2e", 0.1068, 0.25, 0.8663], ["Se", "2e", 0.5406, 0.25, 0.84], ["Se", "2e", 0.786, 0.25, 0.4724]], "relaxed_in": "r²SCAN+rVV10", "before_relaxation": {"source": "a calculated one from the Alexandria database", "space_group": "P2_1/m", "cell": {"a": 8.913, "b": 4.267, "c": 9.647, "beta": 107.19}, "sites": [["K", "2e", 0.2025, 0.25, 0.2409], ["Ce", "2e", 0.6877, 0.25, 0.1596], ["Pd", "2e", 0.0903, 0.25, 0.5824], ["Se", "2e", 0.1119, 0.25, 0.8652], ["Se", "2e", 0.5389, 0.25, 0.8436], ["Se", "2e", 0.7876, 0.25, 0.4692]]}}, "values": {"formation_energy_eV_per_atom": -1.378, "energy_above_hull_meV_per_atom": 100, "cohesive_energy_eV_per_atom": 4.35, "band_gap_eV": 0.0, "states_at_fermi_level_per_eV_per_atom": 0.26, "unenhanced_sommerfeld_coefficient_mJ_per_K2_per_mol_of_atoms": 0.62, "density_g_per_cm3": 5.18, "volume_Å3_per_atom": 27.91, "magnetic_order": "none", "dimensions_of_bonding": 3, "is_polar": false, "nearest_neighbours_Å": {"Pd–Se": 2.48, "Ce–Se": 2.82, "K–Se": 3.33}, "neighbours": {"K": "7 Se (2 at 3.33, 2 at 3.36 and 3 at 3.41 Å)", "Ce": "6 Se (2 at 2.82, 1 at 2.85 and 3 at 2.92 Å) and 2 Pd at 3.42 Å [CeSe₆ octahedron, angles 84 to 97°]", "Pd": "4 Se (2 at 2.48, 1 at 2.56 and 1 at 2.69 Å), 2 Pd at 2.79 Å and 2 Ce at 3.42 Å [PdSe₄ tetrahedron, angles 98 to 117°]", "Se1": "1 Pd at 2.69 Å, 2 Ce at 2.82 Å and 3 K (2 at 3.36 and 1 at 3.41 Å)", "Se2": "3 Ce at 2.92 Å and 2 K at 3.33 Å", "Se3": "3 Pd (2 at 2.48 and 1 at 2.56 Å), 1 Ce at 2.85 Å and 2 K at 3.41 Å"}, "shortest_distances_of_other_pairs_Å": {"K–Pd": 3.57}, "lowest_mixture_of_other_formulas": [{"formula": "KCeSe2", "space_group": "R-3m", "share_of_atoms": 0.667, "formation_energy_eV_per_atom": -2.028, "structure_is_by_analogy": true}, {"formula": "PdSe", "space_group": "P4_2/m", "share_of_atoms": 0.333, "formation_energy_eV_per_atom": -0.378, "structure_is_from": "the Materials Project"}], "energy_above_that_mixture_meV_per_atom": 100}, "notes_on_the_results": {"notes": ["Through its 6 Se, Ce shares edges with 4 Ce and 2 Pd, and a corner with 1 Pd. Through its 4 Se, Pd shares edges with 2 Ce and 2 Pd, and corners with 1 Ce and 2 Pd (Pd–Se–Pd 117°). That count leaves out K.", "The formation energy is relative to bcc K, fcc Ce, fcc Pd (ferromagnetic in r²SCAN+rVV10, unlike the real metal; the moments lower that metal by about 10 meV per Pd atom) and trigonal Se.", "No lower state came from starting with parallel or opposed spins.", "Its electrons could fill whole bands, but these overlap the next by at least 0.75 eV."]}, "run_times": {"relaxation_and_ground_state": ["The learned potential PET-MAD, first guess at the structure, which DFT may not use (12 atoms): 9 s on 4 vCPUs (AMD EPYC).", "r²SCAN+rVV10 single point (12 atoms, 30 k-points, spin-polarised): 28 s on 4 vCPUs (Intel Xeon).", "r²SCAN+rVV10 single point, 13 runs: from 10 s (12 atoms, 120 k-points, light settings) to 63 s (24 atoms, 60 k-points, spin-polarised, light settings) on 16 vCPUs (Intel Xeon), summing to 5.0 min.", "r²SCAN+rVV10 relaxation (12 atoms, 120 k-points, 7 steps): 34 s on 16 vCPUs (Intel Xeon).", "r²SCAN+rVV10 single point with band energies (12 atoms, 144 k-points, bands at 211 k-points): 23 s on 16 vCPUs (Intel Xeon).", "Together these used 98 vCPU-minutes."]}}